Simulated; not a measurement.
{"formula": "BaSn2", "space_group": "P6_3/mmc", "property": "plasma frequency and Fermi velocity", "method": {"name": "r²SCAN", "program": "The DFT code and BoltzTraP2 26.3.1", "known_error": "In our tests on 28 metals, its plasma frequencies missed the measured ones by 13% in the median and were mostly too high, most of all in the magnets Fe and FeSn, at 1.7 and 2.6 times the measured."}, "notes": ["BoltzTraP2 interpolated the bands from 735 irreducible k-points. The sums over the Fermi surface are at 300 K, without spin–orbit coupling. The plasma frequency is Drude's, unscreened. All electrons are taken to have one mean free path λ, which isn't calculated. Correlations that make electrons heavier are left out."], "caution": "Some of these results are doubtful; see the notes after them.", "values": {"plasma_frequency_eV": 1.02, "rms_fermi_velocity_1e5_m_per_s": 3.83, "resistivity_times_mean_free_path_1e-16_ohm_m2": 195, "lowest_plasma_frequency_eV": 0.83, "highest_plasma_frequency_eV": 1.1, "resistivity_times_mean_free_path_along_best_axis_1e-16_ohm_m2": 170, "resistivity_times_mean_free_path_along_worst_axis_1e-16_ohm_m2": 272}, "structure": {"cell": {"a": 4.687, "c": 22.74}, "sites": [["Ba", "2a", 0, 0, 0], ["Ba", "2b", 0, 0, 0.25], ["Sn", "4f", "1/3", "2/3", 0.0986], ["Sn", "4f", "1/3", "2/3", 0.6493]], "relaxed_in": "r²SCAN", "starting_structure": "a calculated one from the Alexandria database"}, "ground_state": {"method": "r²SCAN", "program": "dft", "energy_above_hull_meV_per_atom": 24, "magnetic_order": "none"}, "notes_on_the_results": {"notes": ["The plasma frequency is 1.10 eV in the ab plane and 0.83 along c, with a root mean square of 1.02. On their own k-mesh, these sums have 0.098 states per eV and atom at the Fermi level.", "The resistivity times λ is 170 × 10⁻¹⁶ Ω m² in the ab plane and 272 along c, with a harmonic mean of 195.", "In this method it has few carriers, whose number rests on a slight overlap of the bands, so these figures are only rough.", "The remaining notes are on the crystal's structure and ground state.", "The crystal lies 24 meV per atom above another structure of this formula, a measured one (COD 8102994) in space group P-3m1."]}, "run_times": {"this_property": ["r²SCAN single point with band energies, 9 runs (12 atoms, 162 k-points): from 7 s (bands at 48 k-points) to 65 s (bands at 320 k-points) on 16 vCPUs, summing to 4.0 min.", "BoltzTraP2, band interpolation and Boltzmann transport, 5 runs (12 atoms): from 2 s (5 bands, 28 irreducible k-points) to 6 s (6 bands, 735 irreducible k-points) on 4 vCPUs, summing to 17 s.", "Together these used 65 vCPU-minutes."]}}